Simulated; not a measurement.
{"formula": "Ni6Pd5Pt", "space_group": "Immm", "property": "magnetic ground state among collinear orders", "method": {"name": "r²SCAN", "program": "dft", "known_error": "On metals of V to Ni other than oxides and halides in our tests, it told rightly whether a magnet has a net moment or is an antiferromagnet in 82 of 96, made strong magnets' net moments 14% too large on average, and gave moments to 13 of 22 that have no magnetic order. Its competing phases and elements may have used any of our builds. Put on one zero, their energies agreed within 0.13 meV per atom in nine of ten, but about one magnetic run in fifty ended in another state."}, "notes": ["The moments are spins alone, and a site's is that within a sphere whose radius is about 0.4 of its atom's shortest bond.", "A label such as Ni1 counts that element's sites, in the structure's order.", "The values with spin–orbit coupling rest on a further run, with no atom moved and the spins started along c. All the others leave it out.", "Moments that are too large can reverse the polarisation's sign, as they do in iron.", "In our tests r²SCAN made most magnetic metals' net moments too large, a few by over half. A weak moment can be several times too large, and even a large one may not be real."], "caution": "Some of these results are doubtful; see the notes after them.", "values": {"magnetic_order": "ferromagnetic", "kind_of_order_is_decided_in_this_method": true, "net_moment_μB_per_formula_unit": 7.5, "magnetisation_T": 0.56, "site_moments_μB": {"Ni1": 0.97, "Ni2": 0.98, "Pd1": 0.33, "Pd2": 0.35, "Pd3": 0.36, "Pt": 0.44}, "spin_polarisation_at_fermi_level_percent": -78, "with_spin_orbit": {"sizes_of_spin_moments_μB": {"Ni": 0.95, "Pd": 0.33, "Pt": 0.42}, "net_spin_moment_μB_per_formula_unit": 7.25}, "without_it_on_the_same_k_points": {"sizes_of_spin_moments_μB": {"Ni": 0.96, "Pd": 0.34, "Pt": 0.43}, "net_spin_moment_μB_per_formula_unit": 7.34}, "list_of_orders": [{"order": "parallel spins", "energy_meV_per_magnetic_atom": 0}, {"order": "spins opposed in none of the Ni1–Ni2 pairs at 2.69 Å, none of the Ni2–Ni2 pairs at 2.70 Å and all of the Ni1–Ni1 pairs at 3.55 Å (no moment on Pd and no moment on Pt)", "energy_meV_per_magnetic_atom": 45}, {"order": "spins opposed in all of the Ni1–Ni2 pairs at 2.69 Å, all of the Ni2–Ni2 pairs at 2.70 Å and all of the Ni1–Ni1 pairs at 3.55 Å (no moment on Pd and no moment on Pt)", "energy_meV_per_magnetic_atom": 47}]}, "structure": {"cell": {"a": 3.81, "b": 7.136, "c": 11.423}, "sites": [["Ni", "4g", 0, 0.251, 0], ["Ni", "8l", 0, 0.2495, 0.3339], ["Pd", "2b", 0, 0.5, 0.5], ["Pd", "4i", 0, 0, 0.166], ["Pd", "4j", 0.5, 0, 0.3325], ["Pt", "2c", 0.5, 0.5, 0]], "relaxed_in": "r²SCAN", "starting_structure": "a calculated one from the Alexandria database"}, "ground_state": {"method": "r²SCAN", "program": "dft", "energy_above_hull_meV_per_atom": 48}, "notes_on_the_results": {"notes": ["By their coarse meshes of k-points, the list's energies can be several meV off.", "The polarisation is averaged over about 0.1 eV, and is negative since it favours the minority spin.", "This is the lowest state found from 34 collinear starts. The list's distances and energies, per Ni, are from rougher runs with fewer k-points, on the structure relaxed from parallel spins. With the two compared states relaxed and with the full k-points, the best other state lies 41 meV per Ni higher. The list leaves out further states, from +63 up."]}}